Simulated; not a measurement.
{"formula": "MnPS4", "space_group": "P-1", "property": "magnetic ordering temperature, exchange couplings and magnons", "method": {"name": "r²SCAN+rVV10 fit to collinear orders' energies, with a classical Monte Carlo", "program": "The DFT code and UppASD 6.0.2", "known_error": "On insulators in our tests, it came within a quarter of the measured ordering temperature for 8 of 17, and was mostly too high."}, "notes": ["These values belong to the calculated collinear order, which may well not be the real one, and another order would have others.", "The couplings are from the energies of collinear orders, with the relaxed crystal held. 20 runs were made, in cells of up to 24 atoms. The k-meshes have 40 to 80 points.", "The magnons are from linear spin-wave theory without anisotropy.", "The Curie–Weiss temperature is much rougher than an ordering temperature, and can have the wrong sign where couplings compete.", "A coupling's neighbours are the number of such pairs that an atom of its first site has, on average.", "With the same couplings, quantum spins S would have mean-field and Curie–Weiss temperatures (S + 1)/S times as large as these classical ones.", "For Cr, Mn, Fe and Ni, r²SCAN's couplings are about 1.2 to 2.2 times too strong (judging by Alaei et al., arXiv:2504.15764). Classical spins order too low, which partly hides that in the temperature.", "The remaining notes are on the crystal's structure and ground state.", "Without a U, the gap in r²SCAN+rVV10 of a compound with moments on an open d shell can be several times too narrow.", "r²SCAN+rVV10 can choose the wrong magnetic order, or give one to a crystal that really has none."], "caution": "Some of these results are doubtful; see the notes after them.", "structure": {"cell": {"a": 6.412, "b": 6.075, "c": 6.863, "alpha": 90.13, "beta": 109.63, "gamma": 91.06}, "sites": [["Mn", "2i", 0.2479, 0.0144, 0.2405], ["P", "2i", 0.208, 0.8374, 0.7992], ["S", "2i", 0.0897, 0.3182, 0.3389], ["S", "2i", 0.1088, 0.1499, 0.8381], ["S", "2i", 0.3721, 0.7208, 0.0877], ["S", "2i", 0.4008, 0.7969, 0.6147]], "relaxed_in": "r²SCAN+rVV10", "starting_structure": "a calculated one from the Open Quantum Materials Database"}, "values": {"neel_temperature_K": 34, "mean_field_temperature_K": 81, "curie_weiss_temperature_K": -16, "model_keeps_the_order": true, "magnon_bandwidth_meV": 14, "fastest_magnon_speed_km_per_s": 4.9, "slowest_magnon_speed_km_per_s": 1.5, "mean_spins_with_what_they_induce_μB": {"Mn": 4.0}, "chief_couplings": [{"pair": "Mn–Mn", "distance_Å": 3.74, "neighbours": 1, "spins": "opposed", "J_meV": -11.6}, {"pair": "Mn–Mn", "distance_Å": 3.93, "neighbours": 1, "spins": "opposed", "J_meV": -0.9}, {"pair": "Mn–Mn", "distance_Å": 6.41, "neighbours": 2, "spins": "parallel", "J_meV": 3.8}, {"pair": "Mn–Mn", "distance_Å": 7.04, "neighbours": 1, "spins": "parallel", "J_meV": 0.9}]}, "ground_state": {"method": "r²SCAN+rVV10", "program": "dft", "energy_above_hull_meV_per_atom": 11, "magnetic_order": "antiferromagnetic"}, "notes_on_the_results": {"notes": ["They are fitted to E = −Σ J e·e over pairs of unit vectors, so a positive J favours parallel spins. There are 9 couplings, out to 7.0 Å, which take in those of longer bonds. Of the couplings, 5 are too small to tell from none, and taken as none. The fit misses the energies by 0.42 meV per spin, where those energies span 21 meV per spin. With only 7 of the couplings it misses by 0.70, so the others may be standing in for something else, and the results are rough.", "All of one atom's couplings add up to: Mn +21.0 meV. In such a sum each counts as positive where it favours this order. In the model, parallel spins lie 13 meV per spin above this order, with the structure held.", "In the model this order is stable against every small turn, so no spiral, canting or other order lies lower.", "The remaining notes are on the crystal's structure and ground state.", "The crystal's relaxation moved far from the starting structure."]}, "run_times": {"this_property": ["r²SCAN+rVV10 single point, 20 runs (spin-polarised): from 10 s (12 atoms, 80 k-points) to 16 s (24 atoms, 45 k-points) on 16 vCPUs (AMD EPYC), summing to 4.4 min.", "UppASD, classical Heisenberg Monte Carlo temperature scan with the model's ground state and spin waves (4 spins and 10 couplings per cell, supercells of some thousands of spins): 26 s on 16 vCPUs (Intel Xeon).", "Together these used 78 vCPU-minutes."]}}